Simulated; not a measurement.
{"formula": "CrRuRhSi", "space_group": "F-43m", "property": "relaxed structure and formation energy", "method": {"name": "r²SCAN", "program": "dft", "known_error": "On magnetic metals in our tests, it missed measured formation enthalpies by 0.08 eV per atom and volumes by 2% on average. Its competing phases and elements may have used any of our builds. Put on one zero, their energies agreed within 0.13 meV per atom in nine of ten, but about one magnetic run in fifty ended in another state."}, "notes": ["A learned potential took the relaxation's first steps, and DFT finished it. No distortion of lower symmetry was looked for, except any that an order of spins or orbitals brings, so the crystal may be unstable against one.", "The hull is built from a list of measured and predicted phases of these elements, in the same method. Most of those were relaxed by a learned potential and then loosely by DFT, which in a few left the potential's cell as it was.", "In our tests the cohesive energies of 22 transition metals missed by 0.4 eV per atom on average, and a compound carries its elements' errors in proportion.", "The states at the Fermi level are averaged over about 0.1 eV.", "Our list of phases has no other structure of this formula, so none was compared.", "r²SCAN puts the magnetic metals Cr, Fe and Co too low in energy beside many of their compounds, so one that has been made can seem unstable, most of all where that element is among its competing phases. In our tests, the formation energies of CoSb, Co₂P, Zr₂Co, HfCo₂, FeGe, FeSi and Cr₃Si lay about 0.1 to 0.2 eV per atom above measured ones, but those of Pt's alloys with Cr or Fe (CrPt₃, FePt, FePt₃ and Fe₃Pt) lay about as far below.", "r²SCAN can give a metal moments that are too large, or that the real one lacks, and can choose the wrong order."], "caution": "Some of these results are doubtful; see the notes after them.", "structure": {"cell": {"a": 5.919}, "sites": [["Cr", "4a", 0, 0, 0], ["Ru", "4c", 0.25, 0.25, 0.25], ["Rh", "4d", 0.75, 0.75, 0.75], ["Si", "4b", 0.5, 0.5, 0.5]], "relaxed_in": "r²SCAN", "before_relaxation": {"source": "a calculated one from the Alexandria database", "space_group": "F-43m", "cell": {"a": 5.959}, "sites": [["Cr", "4a", 0, 0, 0], ["Ru", "4c", 0.25, 0.25, 0.25], ["Rh", "4d", 0.75, 0.75, 0.75], ["Si", "4b", 0.5, 0.5, 0.5]]}}, "values": {"formation_energy_eV_per_atom": -0.481, "energy_above_hull_meV_per_atom": 65, "cohesive_energy_eV_per_atom": 5.45, "band_gap_eV": 0.0, "states_at_fermi_level_per_eV_per_atom": 0.89, "unenhanced_sommerfeld_coefficient_mJ_per_K2_per_mol_of_atoms": 2.09, "density_g_per_cm3": 9.1, "volume_Å3_per_atom": 12.96, "magnetic_order": "antiferromagnetic", "kind_of_order_is_decided_in_this_method": true, "net_moment_μB_per_formula_unit": 0.0, "dimensions_of_bonding": 3, "is_polar": false, "nearest_neighbours_Å": {"Cr–Rh": 2.56, "Cr–Ru": 2.56, "Ru–Si": 2.56}, "neighbours": {"Cr": "4 Ru at 2.56 Å, 4 Rh at 2.56 Å and 6 Si at 2.96 Å", "Ru": "4 Cr at 2.56 Å, 4 Si at 2.56 Å and 6 Rh at 2.96 Å", "Rh": "4 Cr at 2.56 Å, 4 Si at 2.56 Å and 6 Ru at 2.96 Å", "Si": "4 Ru at 2.56 Å, 4 Rh at 2.56 Å and 6 Cr at 2.96 Å"}, "lowest_mixture_of_other_formulas": [{"formula": "Ru2CrSi", "space_group": "Fm-3m", "share_of_atoms": 0.5, "formation_energy_eV_per_atom": -0.519, "structure_is_from": "the Materials Project"}, {"formula": "Rh3Si2", "space_group": "P-3m1", "share_of_atoms": 0.312, "formation_energy_eV_per_atom": -0.858, "structure_is_from": "the Materials Project"}, {"formula": "CrRh", "space_group": "P4/mmm", "share_of_atoms": 0.125, "formation_energy_eV_per_atom": -0.15, "structure_is_by_analogy": true}, {"formula": "Cr", "share_of_atoms": 0.062}], "energy_above_that_mixture_meV_per_atom": 65}, "notes_on_the_results": {"notes": ["The formation energy is relative to antiferromagnetic bcc Cr, hcp Ru, fcc Rh and diamond Si.", "In its magnetic order, a distortion shifts atoms by up to 0.05 Å, which is averaged out in the structure that is given."]}, "run_times": {"relaxation_and_ground_state": ["The learned potential PET-OMat, first guess at the structure, which DFT may not use (4 atoms): 10 s on 4 vCPUs (AMD EPYC).", "r²SCAN single point, 9 runs: from 5 s (4 atoms, 9×9×9 k-mesh, light settings) to 43 s (16 atoms, 216 k-points, spin-polarised, light settings) on 4 vCPUs (Intel Xeon), summing to 2.4 min.", "r²SCAN single point, 4 runs (spin-polarised): from 14 s (16 atoms, 256 k-points, light settings) to 51 s (16 atoms, 1,024 k-points) on 16 vCPUs (Intel Xeon), summing to 1.7 min.", "r²SCAN relaxation (4 atoms, 9×9×9 k-mesh, spin-polarised, 4 steps): 10 s on 4 vCPUs (Intel Xeon).", "r²SCAN relaxation, 3 runs (spin-polarised): from 11 s (4 atoms, 16×16×16 k-mesh, 2 steps) to 21 s (16 atoms, 196 k-points, 7 steps) on 16 vCPUs (Intel Xeon), summing to 46 s.", "r²SCAN single point with band energies (16 atoms, 1,024 k-points, bands at 111 k-points, spin-polarised): 67 s on 16 vCPUs (Intel Xeon).", "Together these used 69 vCPU-minutes."]}}